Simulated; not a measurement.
{"material": "amorphous SiO₂/largely crystalline HfO₂ with an oxide layer of 50% Al and 50% Mg", "family": "dipole layers between amorphous silica and largely crystalline hafnia", "design": {"dopant": "Al", "codopant": "Mg", "share": 50}, "added_cations_1e14_per_cm2": {"Al": 3.63, "Mg": 3.63}, "method": "Learned potentials made this structure. NEP89 quenched the two films, and PET-MAD relaxed them, and then, with every mass set to 25 u, melted the middle of the stack at 5000 K, held it at 3200 K for 4.5 ps, cooled it to 1400 K in 9 ps and then to 100 K, and relaxed it. r²SCAN at 500 eV (PAW, Γ point, dipole correction) then relaxed it for up to 12 steps, towards 0.12 eV/Å. Atoms tagged 0 stayed where the potentials put them, and those tagged 2 moved as one body. The undoped stacks' and crystalline oxides' values were calculated beforehand in the DFT code, with the same PAW files. A threshold shift is the vacuum step of a blank, which is the same stack with a layer of HfO₂, less this stack's.", "check_against_measurements": "This method missed its check: for six elements, differences between mean shifts were 0.32 V off, where 0.25 was allowed and predicting no change gives 0.44. That supports a large change's direction, and not its size. The other quantities are unchecked. Measured with Al alone, in other stacks: +40 mV for each 10¹⁴/cm² (Suarez-Segovia et al., IEEE Electron Device Letters), and +0.12 V for 0.56 nm of its oxide (Zheng et al., IEEE Transactions on Electron Devices, 2022).", "limits": "There is no silicon channel, gate metal or fixed charge, and the layer was put at the interface by hand. The potentials have no explicit long-range electrostatics. PET-MAD's energies favour large dipoles more than r²SCAN's do, so it probably exaggerates differences between layers. The slab's free faces can set its gap. The melt's height is fixed by an assumed volume for each oxide, which the added thickness mostly repeats.", "note": "This is one small glass. Its step scatters from glass to glass by 0.6 to 1.2 V, depending on the layer, so only the mean of many is a prediction. A state's shares are as the DFT code divides it among the atoms, and another division would give other shares.", "zero_of_the_shifts": "The blank only adds HfO₂ to HfO₂, which should shift nothing, yet its vacuum step lies 0.26 ± 0.05 V from that of the stack with no layer, for an unknown cause. So the zero of these shifts is unsure by about that much, and those from the blank were mostly more negative than the measured ones.", "threshold_shift_of_all_cells_V": {"mean": -0.264, "standard_error": 0.083, "cells": 128, "mean_from_the_stack_with_no_layer": 0.0}, "r2SCAN": {"vacuum_step_hafnia_less_silica_eV": -1.957, "slab_gap_eV": 3.744, "highest_filled_state_shares": {"O": 0.95, "Si": 0.03, "Hf": 0.0, "Al": 0.0, "Mg": 0.01}, "lowest_empty_state_shares": {"O": 0.38, "Si": 0.0, "Hf": 0.62, "Al": 0.0, "Mg": 0.0}, "threshold_shift_V": 0.181, "largest_force_left_eV_per_angstrom": 0.307, "dopants": {"Al": {"effective_coordination_number": 3.68, "oxygen_bond_angstrom": 1.745, "share_of_its_oxygens_on_Si": 0.62, "share_of_its_oxygens_on_Hf": 0.38}, "Mg": {"effective_coordination_number": 4.35, "oxygen_bond_angstrom": 2.057, "share_of_its_oxygens_on_Si": 0.53, "share_of_its_oxygens_on_Hf": 0.53}}, "Si_O_Si_bridges": 39, "oxygens_on_one_Si": 18, "O_O_bonds": 0}, "structure_from_the_learned_potentials": {"cell_angstrom": [10.5, 10.5, 29.0], "elements": "O O Si O Si Si Si O O O O Si O O O O O O O Si O Si O Si O Si Si O O Si O Si O O O O O Si O O Si O Si Si O O Si O O O O Si Si O O O Si O Si O O O O O O O O Si O Si Si O O O O O Hf O O Hf Hf Hf O O Hf O O O O O Hf O O Hf Hf Hf Hf O O O O O Hf O Hf O O O Hf O O O O O O O Hf Hf Hf Hf Hf O Hf Hf O O O O O O Hf O O Hf O O O Hf O O Hf O O O O Al Mg O O O Mg O Al Al Mg Al O O O O O Mg", "tags": "101011100100100101101010100100100100001110111010000001001110011101100010112121111111211222211212121111211221211222221111112121111111211112211111111111111111111111", "positions_angstrom": [[3.701, 1.307, 10.159], [4.858, 1.587, 7.819], [5.036, 6.969, 9.688], [4.294, 5.002, 6.897], [0.907, 3.703, 11.474], [3.451, 1.751, 11.691], [3.496, 7.425, 14.13], [9.667, 4.363, 6.302], [8.791, 8.791, 8.445], [2.093, 2.637, 11.696], [9.619, 6.216, 7.965], [8.195, 3.984, 6.923], [4.256, 6.179, 10.85], [8.882, 0.385, 5.351], [7.023, 5.058, 6.566], [10.374, 3.354, 10.27], [2.601, 3.229, 6.086], [3.116, 0.375, 12.47], [8.01, 2.491, 10.895], [2.325, 1.642, 6.187], [10.422, 7.53, 15.596], [7.65, 1.052, 6.196], [3.467, 9.054, 14.12], [9.894, 7.629, 8.702], [7.878, 7.758, 11.425], [5.708, 5.776, 7.154], [1.197, 8.036, 6.426], [9.668, 6.466, 12.812], [0.794, 8.129, 8.023], [0.125, 5.529, 6.871], [5.723, 8.291, 10.283], [8.999, 10.402, 8.451], [2.305, 1.253, 7.79], [6.146, 9.135, 12.865], [0.942, 1.291, 5.444], [7.701, 0.554, 7.748], [5.988, 5.991, 8.742], [3.509, 1.893, 8.696], [7.21, 10.38, 10.894], [9.253, 9.867, 15.152], [5.929, 5.722, 14.278], [0.524, 9.231, 5.573], [6.713, 8.908, 11.429], [2.449, 10.356, 13.855], [1.54, 5.128, 11.124], [8.339, 3.732, 8.519], [9.639, 8.822, 16.307], [3.242, 3.494, 8.706], [4.696, 9.592, 7.262], [5.389, 7.23, 6.493], [7.774, 2.646, 6.144], [4.857, 0.524, 6.561], [4.173, 8.086, 7.17], [8.548, 5.133, 10.859], [3.883, 7.493, 8.664], [3.593, 0.827, 5.578], [8.785, 3.694, 10.084], [3.234, 6.918, 15.631], [9.024, 6.65, 11.342], [1.544, 5.079, 7.531], [6.196, 0.616, 5.663], [9.184, 0.704, 12.53], [4.712, 2.513, 12.333], [10.097, 7.285, 10.274], [0.556, 6.672, 5.805], [9.418, 0.506, 9.883], [4.857, 6.762, 13.598], [10.387, 0.167, 5.93], [2.803, 8.039, 6.31], [2.924, 4.26, 7.301], [8.446, 0.901, 11.128], [10.269, 0.291, 7.541], [5.013, 2.699, 20.098], [8.586, 0.682, 20.851], [6.034, 4.44, 21.826], [2.764, 1.16, 18.927], [1.759, 6.186, 22.803], [4.939, 6.19, 20.444], [2.187, 3.955, 15.333], [1.381, 6.168, 19.235], [6.088, 2.47, 17.928], [3.422, 4.731, 16.692], [4.979, 4.496, 14.929], [8.524, 8.102, 20.798], [9.444, 0.938, 22.58], [5.33, 0.647, 17.956], [7.597, 1.266, 16.901], [6.032, 0.94, 21.833], [8.23, 2.687, 22.927], [3.089, 7.938, 22.764], [6.922, 6.192, 21.208], [2.53, 0.904, 15.014], [2.295, 7.011, 13.066], [1.759, 9.684, 22.806], [4.054, 7.949, 20.934], [6.922, 2.689, 21.208], [1.175, 2.499, 19.239], [8.228, 6.182, 22.923], [5.44, 9.13, 15.991], [3.118, 7.844, 18.987], [2.963, 9.619, 17.124], [0.416, 0.638, 19.516], [9.446, 4.438, 22.568], [8.206, 8.324, 16.921], [5.836, 2.917, 13.936], [3.085, 0.936, 22.754], [0.008, 2.68, 21.864], [2.527, 9.73, 20.872], [6.922, 9.69, 21.211], [8.448, 4.411, 20.892], [2.907, 4.518, 18.925], [8.228, 9.684, 22.933], [0.007, 6.185, 21.867], [0.006, 9.684, 21.876], [6.032, 7.94, 21.834], [0.719, 4.433, 23.64], [3.966, 4.459, 20.808], [3.97, 0.941, 20.825], [7.058, 6.536, 17.369], [8.836, 4.319, 18.868], [4.21, 7.972, 17.179], [10.387, 1.887, 14.928], [9.444, 7.938, 22.576], [9.555, 9.607, 19.64], [3.087, 4.44, 22.752], [6.903, 6.379, 15.367], [9.96, 4.523, 15.323], [4.342, 3.004, 17.109], [0.571, 8.098, 19.519], [4.969, 5.978, 17.288], [8.809, 2.643, 16.106], [4.957, 9.712, 20.386], [0.719, 0.938, 23.65], [6.762, 9.875, 17.329], [2.513, 6.18, 20.95], [5.978, 8.089, 18.19], [0.315, 4.497, 19.628], [1.758, 2.685, 22.801], [0.718, 7.932, 23.648], [7.604, 9.817, 19.179], [1.904, 9.679, 18.76], [7.508, 3.934, 17.128], [7.83, 2.866, 14.378], [2.469, 2.716, 20.921], [5.341, 1.331, 14.954], [2.766, 6.139, 11.608], [8.77, 4.623, 13.484], [7.298, 5.777, 19.247], [0.927, 9.763, 13.606], [10.104, 2.864, 17.851], [3.805, 1.01, 16.501], [9.236, 5.926, 17.622], [0.742, 3.425, 14.578], [10.457, 5.889, 16.363], [5.338, 10.001, 14.255], [10.042, 0.401, 13.99], [10.406, 9.531, 17.583], [7.535, 2.698, 19.339], [0.142, 3.748, 12.919], [1.487, 5.853, 17.257], [6.773, 4.886, 13.196], [0.386, 7.755, 13.635]]}, "structure_after_r2SCAN": {"cell_angstrom": [10.5, 10.5, 29.0], "elements": "O O Si O Si Si Si O O O O Si O O O O O O O Si O Si O Si O Si Si O O Si O Si O O O O O Si O O Si O Si Si O O Si O O O O Si Si O O O Si O Si O O O O O O O O Si O Si Si O O O O O Hf O O Hf Hf Hf O O Hf O O O O O Hf O O Hf Hf Hf Hf O O O O O Hf O Hf O O O Hf O O O O O O O Hf Hf Hf Hf Hf O Hf Hf O O O O O O Hf O O Hf O O O Hf O O Hf O O O O Al Mg O O O Mg O Al Al Mg Al O O O O O Mg", "tags": "101011100100100101101010100100100100001110111010000001001110011101100010112121111111211222211212121111211221211222221111112121111111211112211111111111111111111111", "positions_angstrom": [[3.651, 1.245, 10.136], [4.858, 1.587, 7.819], [5.014, 6.942, 9.694], [4.294, 5.002, 6.897], [0.824, 3.534, 11.467], [3.258, 1.496, 11.673], [3.335, 7.216, 14.11], [9.667, 4.363, 6.302], [8.791, 8.791, 8.445], [1.893, 2.36, 11.701], [9.619, 6.216, 7.965], [8.195, 3.984, 6.923], [4.221, 6.104, 10.816], [8.882, 0.385, 5.351], [7.023, 5.058, 6.566], [10.296, 3.329, 10.239], [2.601, 3.229, 6.086], [2.863, 0.072, 12.32], [7.954, 2.452, 10.906], [2.325, 1.642, 6.187], [10.09, 7.265, 15.592], [7.65, 1.052, 6.196], [3.35, 8.831, 14.042], [9.894, 7.629, 8.702], [7.803, 7.74, 11.582], [5.708, 5.776, 7.154], [1.197, 8.036, 6.426], [9.565, 6.294, 12.798], [0.794, 8.129, 8.023], [0.125, 5.529, 6.871], [5.683, 8.239, 10.358], [8.999, 10.402, 8.451], [2.305, 1.253, 7.79], [5.999, 9.207, 12.927], [0.942, 1.291, 5.444], [7.701, 0.554, 7.748], [5.988, 5.991, 8.742], [3.509, 1.893, 8.696], [7.156, 10.335, 10.926], [9.068, 9.629, 15.062], [5.768, 5.492, 14.294], [0.524, 9.231, 5.573], [6.628, 8.894, 11.52], [2.323, 10.099, 13.774], [1.613, 4.875, 11.145], [8.339, 3.732, 8.519], [9.325, 8.586, 16.25], [3.242, 3.494, 8.706], [4.696, 9.592, 7.262], [5.389, 7.23, 6.493], [7.774, 2.646, 6.144], [4.857, 0.524, 6.561], [4.173, 8.086, 7.17], [8.415, 5.102, 10.843], [3.883, 7.493, 8.664], [3.593, 0.827, 5.578], [8.712, 3.665, 10.086], [2.93, 6.719, 15.578], [8.916, 6.607, 11.353], [1.544, 5.079, 7.531], [6.196, 0.616, 5.663], [9.169, 0.606, 12.491], [4.501, 2.167, 12.451], [9.991, 7.259, 10.289], [0.556, 6.672, 5.805], [9.38, 0.498, 9.886], [4.708, 6.544, 13.617], [10.387, 0.167, 5.93], [2.803, 8.039, 6.31], [2.924, 4.26, 7.301], [8.394, 0.856, 11.124], [10.269, 0.291, 7.541], [4.413, 2.348, 20.334], [8.041, 0.436, 20.8], [5.527, 4.091, 21.758], [2.199, 0.869, 18.668], [1.252, 5.837, 22.735], [4.464, 5.853, 20.38], [1.99, 3.776, 15.227], [0.907, 5.785, 19.173], [5.78, 2.17, 17.361], [3.054, 4.516, 16.722], [4.845, 4.255, 14.921], [8.032, 7.744, 20.74], [8.937, 0.588, 22.512], [4.988, 0.42, 17.912], [7.441, 0.836, 16.78], [5.526, 0.59, 21.765], [7.723, 2.338, 22.859], [2.582, 7.589, 22.696], [6.415, 5.843, 21.14], [2.566, 0.652, 14.912], [2.168, 6.814, 13.018], [1.252, 9.334, 22.738], [3.552, 7.598, 20.875], [6.416, 2.339, 21.14], [0.639, 2.071, 19.242], [7.721, 5.832, 22.855], [5.116, 8.882, 15.984], [2.676, 7.532, 18.914], [2.57, 9.317, 17.081], [-0.056, 0.26, 19.593], [8.939, 4.089, 22.5], [7.9, 8.122, 16.907], [5.729, 2.737, 13.891], [2.578, 0.586, 22.686], [-0.499, 2.33, 21.796], [2.03, 9.394, 20.81], [6.416, 9.34, 21.143], [7.96, 3.976, 20.806], [2.514, 4.33, 18.889], [7.721, 9.334, 22.866], [-0.5, 5.836, 21.799], [-0.5, 9.334, 21.808], [5.525, 7.59, 21.767], [0.212, 4.084, 23.572], [3.49, 4.116, 20.786], [3.531, 0.605, 20.861], [6.716, 6.331, 17.362], [8.352, 3.944, 18.772], [3.855, 7.732, 17.161], [10.315, 1.63, 14.895], [8.938, 7.589, 22.508], [9.118, 9.229, 19.616], [2.58, 4.09, 22.684], [6.749, 6.151, 15.364], [9.712, 4.239, 15.271], [3.899, 2.771, 17.152], [0.087, 7.735, 19.453], [4.659, 5.736, 17.196], [8.622, 2.255, 15.982], [4.465, 9.368, 20.317], [0.212, 0.589, 23.582], [6.411, 9.628, 17.339], [2.013, 5.877, 20.902], [5.607, 7.823, 18.185], [-0.161, 4.132, 19.566], [1.251, 2.335, 22.733], [0.211, 7.583, 23.58], [7.175, 9.491, 19.18], [1.448, 9.318, 18.691], [7.298, 3.57, 16.897], [7.716, 2.533, 14.217], [1.937, 2.334, 20.852], [5.348, 1.362, 15.265], [2.758, 5.968, 11.6], [8.638, 4.437, 13.384], [6.883, 5.459, 19.183], [0.797, 9.504, 13.634], [9.672, 2.469, 17.82], [3.233, 0.777, 16.79], [8.865, 5.615, 17.614], [0.546, 3.226, 14.521], [10.064, 5.618, 16.33], [5.105, 9.974, 14.367], [9.93, 0.157, 13.949], [10.092, 9.279, 17.537], [6.787, 2.494, 19.144], [-0.004, 3.596, 12.871], [1.105, 5.546, 17.186], [6.625, 4.668, 13.201], [0.273, 7.513, 13.683]]}, "run_times": ["melt and quench of 2 cells with the learned potential PET-MAD, 64 runs (162 atoms): 2,383 to 5,736 s each on 4 vCPUs (AMD EPYC, Intel Xeon).", "r²SCAN relaxation, 128 runs (162 atoms): 90 to 1,083 s each on 16 vCPUs (AMD EPYC, Intel Xeon).", "HSE06 single point, 4 runs (162 atoms): 473 to 665 s each on 16 vCPUs (AMD EPYC, Intel Xeon)."]}